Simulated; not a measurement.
{"material": "amorphous SiO₂/largely crystalline HfO₂ with an oxide layer of 50% Ca and 50% Sm", "family": "dipole layers between amorphous silica and largely crystalline hafnia", "design": {"dopant": "Sm", "codopant": "Ca", "share": 50}, "added_cations_1e14_per_cm2": {"Ca": 3.63, "Sm": 3.63}, "method": "Learned potentials made this structure. NEP89 quenched the two films, and PET-MAD relaxed them, and then, with every mass set to 25 u, melted the middle of the stack at 5000 K, held it at 3200 K for 4.5 ps, cooled it to 1400 K in 9 ps and then to 100 K, and relaxed it. r²SCAN in our DFT code at 500 eV (PAW, Γ point, dipole correction) then relaxed it for up to 12 steps, towards 0.12 eV/Å. Atoms tagged 0 stayed where the potentials put them, and those tagged 2 moved as one body. The undoped stacks' and crystalline oxides' values were calculated beforehand in our DFT code, with the same PAW files. A threshold shift is the vacuum step of a blank, which is the same stack with a layer of HfO₂, less this stack's. The learned potential is poor for open 4f shells, so it melted Y in place of Sm, and only the DFT relaxation tells the two apart. There Sm is trivalent, with its 4f electrons held in the core, so their levels are left out of the gap.", "check_against_measurements": "This method missed its check: for six elements, differences between mean shifts were 0.32 V off, where 0.25 was allowed and predicting no change gives 0.44. That supports a large change's direction, and not its size. The other quantities are unchecked. No measured shift was compared for Ca. No measured shift was compared for Sm.", "limits": "There is no silicon channel, gate metal or fixed charge, and the layer was put at the interface by hand. The potentials have no explicit long-range electrostatics. PET-MAD's energies favour large dipoles more than r²SCAN's do, so it probably exaggerates differences between layers. The slab's free faces can set its gap. The melt's height is fixed by an assumed volume for each oxide, which the added thickness mostly repeats.", "note": "This is one small glass. Its step scatters from glass to glass by 0.6 to 1.2 V, depending on the layer, so only the mean of many is a prediction. A state's shares are as our DFT code divides it among the atoms, and another division would give other shares.", "caution": "Some of these results are doubtful; see the notes after them.", "zero_of_the_shifts": "The blank only adds HfO₂ to HfO₂, which should shift nothing, yet its vacuum step lies 0.26 ± 0.05 V from that of the stack with no layer, for an unknown cause. So the zero of these shifts is unsure by about that much, and those from the blank were mostly more negative than the measured ones.", "threshold_shift_of_all_cells_V": {"mean": -0.645, "standard_error": 0.078, "cells": 128, "mean_from_the_stack_with_no_layer": -0.38}, "r2SCAN": {"vacuum_step_hafnia_less_silica_eV": -2.007, "slab_gap_eV": 3.352, "highest_filled_state_shares": {"O": 0.95, "Si": 0.03, "Hf": 0.0, "Sm": 0.0, "Ca": 0.02}, "lowest_empty_state_shares": {"O": 0.4, "Si": 0.0, "Hf": 0.6, "Sm": 0.0, "Ca": 0.0}, "threshold_shift_V": 0.217, "largest_force_left_eV_per_angstrom": 0.302, "dopants": {"Ca": {"effective_coordination_number": 4.21, "oxygen_bond_angstrom": 2.298, "share_of_its_oxygens_on_Si": 0.94, "share_of_its_oxygens_on_Hf": 0.12}, "Sm": {"effective_coordination_number": 5.1, "oxygen_bond_angstrom": 2.332, "share_of_its_oxygens_on_Si": 0.81, "share_of_its_oxygens_on_Hf": 0.25}}, "Si_O_Si_bridges": 38, "oxygens_on_one_Si": 20, "O_O_bonds": 0}, "structure_from_the_learned_potentials": {"cell_angstrom": [10.5, 10.5, 29.0], "elements": "O O Si O Si O Si O O O O Si O Si O O Si O O O O O O Si O O O O Si O O O Si Si Si O O Si O O Si O Si O O Si Si O O Si O Si Si O Si Si O O O O O O O O O O O Si O O Si Si Hf O O Hf O Hf Hf O O O O O O Hf O Hf O O O O O Hf Hf O Hf Hf O O Hf Hf O O Hf Hf Hf O O Hf O Hf O O O O O O Hf Hf O O O Hf O Hf O O O O O O O O O O O O Hf O O O Hf Hf O Sm Sm Ca O O O O O O O O Sm Sm O Ca Ca Ca", "tags": "111000110001001010101111110011110111101001001100010100001011100110110101222222112212222211212222122111211211212111222212121211211121111121121121111111111111111111", "positions_angstrom": [[8.41, 4.123, 10.255], [4.492, 6.738, 12.214], [4.224, 7.349, 10.718], [10.055, 2.446, 9.011], [4.059, 4.326, 6.061], [10.076, 6.903, 7.852], [2.774, 9.295, 16.228], [4.159, 1.627, 14.267], [9.13, 8.247, 5.974], [6.52, 6.773, 7.816], [8.006, 0.011, 5.906], [7.364, 10.325, 14.017], [5.602, 4.932, 5.995], [1.937, 6.441, 5.753], [3.427, 6.192, 9.759], [5.473, 0.71, 6.643], [9.264, 4.722, 11.471], [7.048, 4.171, 8.048], [0.704, 7.703, 9.782], [9.766, 10.467, 7.759], [8.917, 0.46, 10.218], [5.585, 7.937, 9.946], [3.822, 3.553, 10.072], [4.828, 2.598, 10.891], [6.247, 2.646, 10.115], [3.429, 8.757, 11.003], [3.003, 5.303, 5.215], [2.064, 6.485, 7.378], [9.133, 10.357, 11.657], [10.04, 0.908, 12.569], [0.134, 3.9, 11.283], [1.499, 10.371, 16.167], [3.913, 1.186, 6.487], [9.676, 7.679, 10.468], [6.901, 4.094, 9.666], [3.672, 4.174, 14.498], [5.848, 9.793, 14.087], [9.46, 9.825, 6.269], [6.137, 5.283, 10.376], [7.665, 1.368, 8.1], [1.809, 9.397, 6.01], [8.276, 7.896, 9.64], [6.841, 5.403, 6.992], [6.835, 9.361, 8.019], [9.85, 8.915, 11.534], [0.684, 3.089, 9.993], [6.793, 7.977, 8.875], [0.389, 10.054, 5.485], [3.007, 0.001, 5.778], [4.714, 3.074, 13.935], [3.948, 2.685, 5.769], [3.157, 4.676, 9.119], [1.074, 7.456, 8.213], [0.328, 6.162, 5.448], [9.141, 1.09, 8.775], [9.542, 6.713, 6.326], [5.066, 3.34, 12.358], [3.537, 4.511, 7.542], [4.273, 1.112, 11.191], [6.207, 3.656, 14.542], [1.376, 1.759, 10.772], [3.166, 1.264, 7.933], [1.465, 8.93, 7.573], [1.86, 0.174, 13.003], [2.382, 8.775, 17.764], [2.218, 7.992, 5.248], [7.747, 10.181, 12.428], [6.188, 4.811, 15.747], [8.254, 5.712, 6.213], [1.586, 4.164, 9.196], [6.946, 0.243, 7.149], [1.154, 1.5, 12.417], [9.86, 8.813, 23.348], [2.856, 2.316, 21.779], [8.105, 4.72, 23.774], [8.109, 0.906, 22.259], [9.854, 2.318, 21.776], [4.607, 0.906, 22.262], [4.459, 5.103, 18.429], [8.111, 1.184, 20.145], [2.857, 7.564, 21.763], [1.108, 9.958, 23.78], [1.122, 8.983, 19.898], [8.111, 9.962, 23.78], [9.858, 5.037, 21.96], [6.359, 8.815, 23.352], [6.357, 10.291, 21.97], [1.11, 6.152, 22.242], [5.687, 6.212, 15.109], [1.199, 4.792, 16.125], [4.605, 9.962, 23.785], [1.1, 6.433, 20.052], [9.863, 7.564, 21.76], [2.859, 3.569, 23.361], [6.358, 3.573, 23.356], [8.106, 2.276, 23.732], [2.81, 2.479, 19.62], [9.856, 3.57, 23.358], [9.86, 10.291, 21.964], [6.331, 6.28, 18.156], [4.758, 10.448, 18.352], [8.276, 5.25, 18.226], [4.609, 2.274, 23.736], [7.854, 3.707, 19.496], [6.362, 7.718, 19.616], [1.108, 0.905, 22.258], [9.861, 2.586, 19.592], [2.851, 3.725, 17.974], [1.108, 7.516, 23.718], [9.902, 7.766, 19.638], [1.108, 4.714, 23.776], [1.106, 5.032, 18.065], [4.688, 3.644, 19.772], [4.638, 1.136, 20.128], [6.358, 5.038, 21.954], [8.111, 7.522, 23.714], [6.353, 2.317, 21.775], [2.86, 5.034, 21.962], [2.765, 7.7, 19.6], [8.109, 6.155, 22.24], [4.293, 9.864, 16.488], [4.61, 4.718, 23.776], [8.144, 6.416, 20.028], [2.858, 8.813, 23.35], [1.064, 1.181, 20.072], [8.158, 10.336, 18.573], [1.104, 2.271, 23.733], [9.82, 3.905, 18.023], [2.908, 8.398, 14.914], [8.284, 9.369, 14.993], [6.36, 7.567, 21.762], [4.592, 6.421, 20.105], [1.105, 3.664, 19.753], [2.887, 0.945, 18.266], [9.797, 9.177, 18.07], [9.815, 1.137, 18.172], [4.612, 7.521, 23.714], [8.103, 8.932, 19.984], [6.332, 2.433, 19.745], [2.858, 10.289, 21.967], [9.898, 6.443, 18.07], [6.426, 1.158, 18.166], [4.608, 6.153, 22.241], [1.023, 10.368, 18.408], [1.417, 2.757, 13.328], [3.981, 10.199, 12.909], [8.704, 3.256, 14.72], [6.292, 5.418, 12.498], [9.518, 6.32, 11.316], [10.383, 2.119, 15.432], [8.551, 4.489, 12.903], [6.55, 9.109, 17.98], [2.87, 6.293, 18.116], [5.373, 4.147, 16.954], [7.784, 4.81, 16.202], [7.886, 1.294, 14.474], [2.013, 2.942, 15.417], [10.216, 0.143, 14.855], [4.543, 8.876, 19.572], [2.813, 0.072, 9.646], [3.419, 6.351, 14.166], [6.173, 8.358, 15.822]]}, "structure_after_r2SCAN": {"cell_angstrom": [10.5, 10.5, 29.0], "elements": "O O Si O Si O Si O O O O Si O Si O O Si O O O O O O Si O O O O Si O O O Si Si Si O O Si O O Si O Si O O Si Si O O Si O Si Si O Si Si O O O O O O O O O O O Si O O Si Si Hf O O Hf O Hf Hf O O O O O O Hf O Hf O O O O O Hf Hf O Hf Hf O O Hf Hf O O Hf Hf Hf O O Hf O Hf O O O O O O Hf Hf O O O Hf O Hf O O O O O O O O O O O O Hf O O O Hf Hf O Sm Sm Ca O O O O O O O O Sm Sm O Ca Ca Ca", "tags": "111000110001001010101111110011110111101001001100010100001011100110110101222222112212222211212222122111211211212111222212121211211121111121121121111111111111111111", "positions_angstrom": [[8.385, 4.113, 10.306], [4.528, 6.729, 12.173], [4.24, 7.266, 10.654], [10.055, 2.446, 9.011], [4.059, 4.326, 6.061], [10.076, 6.903, 7.852], [2.57, 8.366, 16.132], [4.07, 1.395, 14.066], [9.13, 8.247, 5.974], [6.52, 6.773, 7.816], [8.006, 0.011, 5.906], [7.351, 10.198, 14.069], [5.602, 4.932, 5.995], [1.937, 6.441, 5.753], [3.413, 6.098, 9.765], [5.473, 0.71, 6.643], [9.269, 4.695, 11.514], [7.048, 4.171, 8.048], [0.68, 7.726, 9.782], [9.766, 10.467, 7.759], [8.869, 0.394, 10.178], [5.585, 7.922, 9.934], [3.784, 3.41, 9.921], [4.798, 2.477, 10.729], [6.266, 2.613, 10.072], [3.35, 8.633, 10.837], [3.003, 5.303, 5.215], [2.064, 6.485, 7.378], [9.005, 10.31, 11.628], [9.964, 0.815, 12.5], [0.173, 3.943, 11.258], [1.35, 9.466, 16.143], [3.913, 1.186, 6.487], [9.653, 7.657, 10.474], [6.892, 4.085, 9.666], [3.533, 3.877, 14.381], [5.812, 9.705, 14.119], [9.46, 9.825, 6.269], [6.092, 5.242, 10.382], [7.665, 1.368, 8.1], [1.809, 9.397, 6.01], [8.267, 7.892, 9.643], [6.841, 5.403, 6.992], [6.835, 9.361, 8.019], [9.772, 8.874, 11.585], [0.686, 3.081, 9.994], [6.793, 7.977, 8.875], [0.389, 10.054, 5.485], [3.007, 0.001, 5.778], [4.616, 2.86, 13.757], [3.948, 2.685, 5.769], [3.134, 4.614, 9.088], [1.074, 7.456, 8.213], [0.328, 6.162, 5.448], [9.141, 1.09, 8.775], [9.542, 6.713, 6.326], [4.829, 3.237, 12.192], [3.537, 4.511, 7.542], [4.303, 0.96, 10.972], [6.132, 3.286, 14.246], [1.355, 1.755, 10.803], [3.166, 1.264, 7.933], [1.465, 8.93, 7.573], [1.842, 0.118, 12.951], [2.276, 7.916, 17.703], [2.218, 7.992, 5.248], [7.634, 10.145, 12.418], [6.209, 4.295, 15.54], [8.254, 5.712, 6.213], [1.558, 4.148, 9.16], [6.946, 0.243, 7.149], [1.032, 1.422, 12.419], [9.678, 7.957, 23.191], [2.674, 1.459, 21.623], [7.923, 3.863, 23.618], [7.927, 0.049, 22.103], [9.672, 1.462, 21.62], [4.425, 0.049, 22.106], [4.3, 4.29, 18.216], [7.921, 0.31, 19.984], [2.675, 6.707, 21.606], [0.926, 9.101, 23.623], [0.948, 8.128, 19.769], [7.929, 9.106, 23.624], [9.676, 4.18, 21.804], [6.177, 7.958, 23.195], [6.175, 9.434, 21.814], [0.928, 5.295, 22.086], [5.854, 5.757, 14.934], [0.754, 3.916, 15.998], [4.423, 9.105, 23.629], [0.923, 5.571, 19.916], [9.681, 6.708, 21.604], [2.677, 2.713, 23.204], [6.176, 2.716, 23.199], [7.924, 1.42, 23.575], [2.645, 1.633, 19.439], [9.674, 2.714, 23.202], [9.678, 9.434, 21.808], [6.174, 5.408, 18.106], [4.566, 9.566, 18.183], [8.095, 4.419, 18.142], [4.427, 1.418, 23.58], [7.657, 2.838, 19.372], [6.181, 6.889, 19.467], [0.926, 0.048, 22.102], [9.669, 1.72, 19.442], [2.663, 2.883, 17.743], [0.926, 6.659, 23.562], [9.732, 6.932, 19.498], [0.926, 3.857, 23.62], [0.892, 4.198, 17.941], [4.529, 2.769, 19.5], [4.459, 0.263, 19.972], [6.176, 4.181, 21.798], [7.929, 6.665, 23.557], [6.171, 1.46, 21.619], [2.678, 4.178, 21.806], [2.593, 6.823, 19.467], [7.927, 5.298, 22.084], [4.09, 8.968, 16.279], [4.428, 3.862, 23.62], [7.99, 5.578, 19.916], [2.676, 7.956, 23.194], [0.91, 0.336, 19.92], [7.984, 9.477, 18.389], [0.922, 1.414, 23.576], [9.613, 3.051, 17.907], [2.446, 7.47, 14.84], [8.182, 8.99, 14.847], [6.178, 6.711, 21.605], [4.386, 5.56, 19.949], [0.94, 2.806, 19.569], [2.734, 0.125, 18.091], [9.633, 8.318, 17.94], [9.64, 0.284, 18.046], [4.43, 6.664, 23.557], [7.912, 8.091, 19.815], [6.156, 1.55, 19.582], [2.676, 9.432, 21.81], [9.734, 5.598, 17.954], [6.217, 0.291, 17.995], [4.426, 5.297, 22.085], [0.844, 9.515, 18.265], [1.034, 2.668, 13.414], [4.068, 9.995, 12.667], [9.408, 2.941, 14.74], [6.307, 5.202, 12.556], [9.527, 6.299, 11.325], [10.68, 1.23, 15.454], [8.647, 4.422, 12.962], [6.363, 8.258, 17.803], [2.667, 5.428, 17.963], [5.202, 3.589, 16.608], [7.746, 4.178, 16.121], [8.02, 1.059, 14.586], [2.195, 2.214, 15.436], [10.325, -0.625, 14.553], [4.382, 8.028, 19.444], [2.69, -0.008, 9.536], [3.005, 5.818, 13.583], [6.128, 7.907, 15.496]]}, "notes_on_the_results": {"known_limit": "Where our DFT code holds a lanthanide's 4f shell in the core, it uses pslibrary's PAW files with an added f projector. That projector was set by agreement with VASP, so a repeat in VASP isn't wholly independent. "}, "run_times": ["melt and quench of 2 cells with the learned potential PET-MAD, 64 runs (162 atoms): 2,143 to 5,808 s each on 4 vCPUs (AMD EPYC, Intel Xeon).", "r²SCAN relaxation in our DFT code, 128 runs (162 atoms): 126 to 911 s each on 16 vCPUs (AMD EPYC, Intel Xeon).", "HSE06 single point in our DFT code, 4 runs (162 atoms): 661 to 1,191 s each on 16 vCPUs (AMD EPYC, Intel Xeon)."]}